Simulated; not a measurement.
{"formula": "LiLaBi2", "space_group": "P4/nmm", "property": "Bader charges", "method": {"name": "r²SCAN+rVV10, with Bader's analysis of the density", "program": "our DFT code", "known_error": "In our tests on over 100 crystals, our DFT code's and VASP's mean charges of an element differed by 0.01 e in the median, and by about 0.3 e at most, in perchlorates, where our DFT code's match a calculation with all the electrons."}, "notes": ["Sites are numbered by element in the order of the structure's list, and are given only where an element's atoms differ by 0.05 e or more.", "A Bader charge is not an oxidation state: in a salt it's usually smaller, and in an alloy it also counts how the atoms share the space.", "Our own script averages the atoms' charges, and gives any maximum of the density on a bond between two like atoms of a non-metal or metalloid to those atoms.", "Electrons between the atoms, as in an electride, count as an atom's unless the density has a maximum there.", "The values leave out spin–orbit coupling."], "structure": {"origin_choice": 2, "cell": {"a": 4.498, "c": 11.16}, "sites": [["Li", "2a", 0.75, 0.25, 0], ["La", "2c", 0.25, 0.25, 0.2583], ["Bi", "2b", 0.75, 0.25, 0.5], ["Bi", "2c", 0.25, 0.25, 0.8412]], "relaxed_in": "r²SCAN+rVV10", "starting_structure": "a calculated one from the Materials Project"}, "values": {"mean_charges_e": {"Li": 0.85, "La": 1.49, "Bi": -1.17}, "charges_of_unlike_sites_e": {"Bi1": -0.52, "Bi2": -1.82}, "mean_basin_volumes_Å3": {"Li": 3.9, "La": 25.0, "Bi": 42.0}}, "ground_state": {"method": "r²SCAN+rVV10", "program": "our DFT code", "energy_above_hull_meV_per_atom": 0, "magnetic_order": "none"}, "run_times": {"this_property": ["Our DFT code, r²SCAN+rVV10 single point with Bader charges (8 atoms, 384 k-points): 23 s on 4 vCPUs (AMD EPYC)."]}}